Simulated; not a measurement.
{"step": "AlCpI* → Al(Cp)* + I*", "abbreviations": {"Cp": "cyclopentadienyl, C5H5"}, "face": "NiAl(100)", "about": "Part of a network of reactions for the thermal atomic layer deposition of NiAl on itself. The slab was cut from the crystal at rev-vdW-DF2's lattice (a = 2.881 Å), and is 8.6 Å thick, with its lowest 57% of atoms held and Al outermost. In rev-vdW-DF2 its surface energy is 26% above that of the lowest face that was tried, (110), at chemical potentials midway between those of the film's equilibria with its two neighbouring solids. In rev-vdW-DF2's tests of this slab with Cl, CO and an adatom, a finer k-mesh than the energies' moved an energy of adsorption by up to 0.02 eV (1.4%), a wider cell (where the site was the same) by 0.007 eV (0.4%), and more held layers by 0.03 eV (1.9%), where the percentages are of those energies' mean size.", "method": "Plane-wave PAW DFT in our DFT code. rev-vdW-DF2 made the structures and vibrations, from starts that learned potentials proposed, and r²SCAN+rVV10, optB88-vdW and RPBE are single points on those structures. optB88-vdW is close kin to rev-vdW-DF2, so their agreement shows little, and RPBE has no dispersion, so it binds large fragments too weakly. A star marks what is adsorbed. Each fragment is alone in its cell on a clean face, where a film that grows is crowded and rough. Energies are electronic, with no zero-point energy unless they say so. The slab is Al48Ni36, with its lowest 48 atoms held, in a cell of 1.00 nm² by 27.5 Å, with a dipole correction. Its k-mesh is 2×2 shifted for structures and 3×3 shifted for energies, which are extrapolated from a Gaussian smearing of 0.2 eV. Each energy had a search for lower electronic states. rev-vdW-DF2's also tested for a magnet, and the other methods have spin only where it found one. Wavenumbers are with the slab held still, so by the reduced mass the stretch of a bond to one of its atoms is too low, by up to about half where that atom is much the lighter. Reactants and products are each at their lowest found, and apart, from runs that aren't among those timed here. Atoms count as bonded within 1.22 times the sum of their covalent radii plus 0.1 Å, and hollows of different stacking aren't told apart.", "search": "The learned potential PET-MAD began 18 scans and 40 guesses with the bonds half made, and refined the lowest, which it also tried at 24 other places. Another learned potential climbed from 32 copies of the lowest tops. A second search began from a low pose of AlCpI* that DFT had relaxed. DFT tried 6 of the lowest paths, and a lower one may exist. Moves between sites and conformers are taken to be faster than the step. One calculator jumped between all these structures, which is the likely cause of any warning on its trajectory's energy.", "known_errors": ["Against 15 barriers of small molecules on Ru, Rh, Ir and NiAl, derived from measurements (three are those of functionals that match molecular beams, one of them RPBE), the mean absolute error was 0.41 eV (46% of the mean size) in rev-vdW-DF2, 0.50 (55%) in r²SCAN+rVV10, 0.35 (39%) in optB88-vdW and 0.16 (18%) in RPBE. On average rev-vdW-DF2 put the 7 from the gas 0.56 eV (77%) too low, the 5 splittings on the surface 0.29 eV (31%) too low and the 3 recombinations 0.28 eV (22%) too high. In rev-vdW-DF2, 29 differences between them of over 0.2 eV (0.87 on average) were 58% off, and 86% had the right sign. So rev-vdW-DF2 missed our pass mark (0.2 eV and 25%, with differences under 50% off and 85% right in sign). RPBE met it. Trends between faces are barely tested. No measured case had a halogen, a precursor or a large ligand, or was on Mo or a silicide.", "In all 26 whole reactions that were checked against tabulated enthalpies (of metal halides, carbonyls and RuO₄), all four methods put the way from the gaseous precursor to the film too far uphill, by a mean 1.6 to 1.9 eV a molecule (47% to 57% of the mean size). Their spread doesn't show this error, and how it's shared among the steps is unknown.", "A random 162 steps were searched again on PET-MAD alone, about three times as hard and from another seed. In rev-vdW-DF2 its top was over 0.1 eV lower (about 14% of a typical barrier) in 24, and that much higher in 11. Only 10 of the lower ones were converged saddles that lead to the products, and those were at most 0.5 eV lower.", "As a test of the program alone, VASP made r²SCAN+rVV10 single points on the same structures for 1099 steps of smaller fragments without spin. Its barriers differed from our DFT code's by a mean 0.004 eV (0.6% of their mean size), and by at most 0.03."], "outcome": "The top is a saddle that was converged on DFT's forces, with a negative curvature along its mode. DFT relaxations from its two sides gave the structures before and after it. Those could stop at 0.05 eV/Å, so either may be a shelf and no true minimum.", "top_above_the_reactants_eV": {"rev-vdW-DF2": 0.15, "r²SCAN+rVV10": 0.17, "optB88-vdW": 0.17, "RPBE": 0.14, "range": "0.03 eV, 19% of their mean size (0.02 eV without RPBE)"}, "reaction_energy_eV": {"rev-vdW-DF2": -0.25, "r²SCAN+rVV10": -0.25, "optB88-vdW": -0.24, "RPBE": -0.32, "range": "0.08 eV, 30% of their mean size (0.01 eV without RPBE)", "signs": "agree"}, "rates": {"about": "By transition-state theory, at kT/h over the highest in free energy of the top and the two sides, with no tunnelling, diffusion or count of equivalent paths. Where two fragments meet, a constant is per site, and is to be multiplied by both coverages. The adsorbate's atoms vibrate harmonically on a rigid slab, with imaginary modes and those under 50 cm⁻¹ raised to that, which understates the entropy of what is loosely bound.", "°C": [200, 300, 400], "forward": {"rev-vdW-DF2_zero_point_change_to_the_top_eV": -0.01, "rev-vdW-DF2_prefactor_over_the_top_at_300_°C_per_s": "2.8e+12", "log10_rate_constant_per_s": {"rev-vdW-DF2": [11.0, 11.2, 11.4], "r²SCAN+rVV10": [10.7, 11.0, 11.3], "optB88-vdW": [10.8, 11.1, 11.3], "RPBE": [11.1, 11.3, 11.5], "range": [0.4, 0.3, 0.2], "range_without_RPBE": [0.3, 0.2, 0.1]}}, "backward": {"rev-vdW-DF2_zero_point_change_to_the_top_eV": 0.0, "rev-vdW-DF2_prefactor_over_the_top_at_300_°C_per_s": "2.5e+12", "log10_rate_constant_per_s": {"rev-vdW-DF2": [8.2, 8.9, 9.5], "r²SCAN+rVV10": [7.9, 8.7, 9.3], "optB88-vdW": [8.1, 8.9, 9.4], "RPBE": [7.6, 8.4, 9.0], "range": [0.6, 0.5, 0.5], "range_without_RPBE": [0.3, 0.2, 0.2]}}}, "in_rev-vdW-DF2": {"apart": {"AlCpI*": "Al to 3 Al; C to 1 Al (×4); I to 1 Al", "Al(Cp)*": "Al to 4 Al; C to 1 Al (×4)", "I*": "I to 2 Al"}, "along_the_path": {"before": {"eV_against_the_top_on_the_structures_mesh": -0.15, "parting_Al1–I12_Å": 2.73, "bonded": "Al to 3 Al; C to 1 Al (×4); I to 1 Al"}, "top": {"eV_against_the_top_on_the_structures_mesh": 0.0, "parting_Al1–I12_Å": 3.15, "bonded": "Al to 3 Al; C to 1 Al (×4); I to 2 Al"}, "after": {"eV_against_the_top_on_the_structures_mesh": -0.25, "parting_Al1–I12_Å": 5.24, "bonded": "Al to 4 Al; C to 1 Al (×4); I to 2 Al"}}, "at_the_top": {"bonds_to_the_slab_Å": {"Al1–Al(s)": [2.53, 2.82, 3.01], "C4–Al(s)": [2.06], "C6–Al(s)": [2.05], "C8–Al(s)": [2.04], "C10–Al(s)": [2.04], "I12–Al(s)": [2.86, 3.12]}, "own_bonds_Å": {"Al1–C2": 2.0, "C2–C4": 1.54, "C4–C6": 1.57, "C6–C8": 1.57, "C2–C10": 1.54, "C8–C10": 1.56, "Al1–I12": 3.15}, "bader_charge_e": -3.11, "bader_charges_e": {"Al1": 0.66, "C2": -0.62, "C4": -0.63, "C6": -0.61, "C8": -0.61, "C10": -0.6, "I12": -0.66}, "work_function_eV": {"clean": 4.22, "with_it": 4.2}, "largest_move_of_a_slab_atom_Å": 0.15, "wavenumbers_cm-1": "25i 40 70 128 135 173 205 224 270 372 419 481 533 631 659 690 784 833 862 886 917 936 972 981 997 1023 1119 1134 1178 1193 1210 2894 2898 2916 2944 2948", "structure_Å": "Al1 0.00 0.00 1.94; C2 1.69 -0.77 2.68; H3 1.79 -0.84 3.78; C4 1.56 -2.15 2.01; H5 0.93 -2.86 2.57; C6 3.03 -2.67 1.86; H7 3.28 -3.33 2.71; C8 3.93 -1.39 1.89; H9 4.61 -1.42 2.75; C10 2.93 -0.19 1.99; H11 3.36 0.67 2.53; I12 -1.21 2.84 2.58; Al(s) -1.59 -0.51 0.05; Al(s) 0.16 1.95 -0.08; Al(s) 0.95 -2.13 0.04; Al(s) 3.34 -3.65 0.08; Al(s) 4.92 -1.27 0.10; Al(s) 2.54 0.35 0.07; Al(s) -2.23 3.50 -0.01"}}, "doubts": ["Some of these results are doubtful; see the notes after them."], "notes_on_the_results": {"doubts": ["AlCpI* has a ring that lies on the slab, and holds its Al by only one carbon, so it's well on the way to splitting.", "Al(Cp)* has a ring that lies on the slab, and holds its Al by only one carbon, so it's well on the way to splitting."]}, "run_times": ["a search for a fragment's poses with the learned potential PET-MAD (96 atoms): 681 s on 16 vCPUs (AMD EPYC).", "a search for a step's saddles with the learned potential PET-MAD, 2 runs (96 atoms): 704 to 860 s each on 16 vCPUs (Intel Xeon).", "rev-vdW-DF2 search for a saddle and its ends in our DFT code, with the learned potential PET-MAD choosing the steps, 3 runs (96 atoms): 408 to 2,005 s each on 16 vCPUs (AMD EPYC, Intel Xeon).", "rev-vdW-DF2 relaxation of a slab in our DFT code (84 atoms): 53 s on 16 vCPUs (Intel Xeon).", "rev-vdW-DF2 single point on a slab in our DFT code, with a search for lower electronic states, 3 runs (84 to 96 atoms): 37 to 499 s each on 16 vCPUs (AMD EPYC, Intel Xeon).", "r²SCAN+rVV10 single point on a slab in our DFT code, with a search for lower electronic states, 2 runs (84 to 96 atoms): 130 to 147 s each on 16 vCPUs (AMD EPYC).", "optB88-vdW single point on a slab in our DFT code, with a search for lower electronic states, 2 runs (84 to 96 atoms): 63 to 73 s each on 16 vCPUs (Intel Xeon).", "RPBE single point on a slab in our DFT code, with a search for lower electronic states, 2 runs (84 to 96 atoms): 44 to 101 s each on 16 vCPUs (Intel Xeon).", "searches for saddles and their ends with a learned potential, and not DFT (96 atoms): 26 s on one shared H100.", "rev-vdW-DF2 force constants of an adsorbate by finite differences in our DFT code, 2 runs (96 atoms): 414 to 790 s each on 16 vCPUs (AMD EPYC, Intel Xeon)."]}